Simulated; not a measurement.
{"formula": "CuNi2Fe3(PO4)6", "space_group": "R3", "property": "Bader charges", "method": {"name": "r²SCAN+U (U = 3 eV on Cu, 2.4 eV on Ni and 2.5 eV on Fe), with Bader's analysis of the density", "program": "our DFT code", "known_error": "In our tests on over 100 crystals, our DFT code's and VASP's mean charges of an element differed by 0.01 e in the median, and by about 0.3 e at most, in perchlorates, where our DFT code's match a calculation with all the electrons."}, "notes": ["Sites are numbered by element in the order of the structure's list, and are given only where an element's atoms differ by 0.05 e or more.", "A Bader charge is not an oxidation state: in a salt it's usually smaller, and in an alloy it also counts how the atoms share the space.", "Our own script averages the atoms' charges, and gives any maximum of the density on a bond between two like atoms of a non-metal or metalloid to those atoms.", "Electrons between the atoms, as in an electride, count as an atom's unless the density has a maximum there.", "The remaining notes are on the crystal's structure and ground state.", "r²SCAN+U can choose the wrong magnetic order, or give one to a crystal that really has none."], "caution": "The crystal's structure or ground state is in some doubt; see the notes after the results.", "structure": {"cell": {"a": 8.515, "c": 20.308}, "sites": [["Cu", "3a", 0, 0, 0.0035], ["Ni", "3a", 0, 0, 0.1444], ["Ni", "3a", 0, 0, 0.6446], ["Fe", "3a", 0, 0, 0.2878], ["Fe", "3a", 0, 0, 0.5002], ["Fe", "3a", 0, 0, 0.7883], ["P", "9b", 0.0369, 0.6674, 0.0604], ["P", "9b", 0.0391, 0.3719, 0.562], ["O", "9b", 0.0063, 0.2023, 0.9583], ["O", "9b", 0.0101, 0.8083, 0.4556], ["O", "9b", 0.0176, 0.1809, 0.5705], ["O", "9b", 0.0199, 0.8384, 0.0706], ["O", "9b", 0.138, 0.6712, 0.9984], ["O", "9b", 0.1433, 0.4661, 0.5001], ["O", "9b", 0.1663, 0.6781, 0.385], ["O", "9b", 0.1676, 0.4847, 0.8853]], "relaxed_in": "r²SCAN+U (U = 3 eV on Cu, 2.4 eV on Ni and 2.5 eV on Fe)", "starting_structure": "a calculated one from the Alexandria database"}, "values": {"mean_charges_e": {"Cu": 1.6, "Ni": 1.48, "Fe": 2.07, "P": 3.9, "O": -1.42}, "charges_of_unlike_sites_e": {"O1": -1.38, "O2": -1.44, "O3": -1.42, "O4": -1.39, "O5": -1.44, "O6": -1.44, "O7": -1.44, "O8": -1.44}, "mean_basin_volumes_Å3": {"Cu": 7.6, "Ni": 10.0, "Fe": 7.3, "P": 2.8, "O": 14.8}}, "ground_state": {"method": "r²SCAN+U", "program": "our DFT code", "energy_above_hull_meV_per_atom": 102, "magnetic_order": "ferrimagnetic"}, "notes_on_the_results": {"notes": ["The remaining notes are on the crystal's structure and ground state.", "The ground state's Fermi level lies about 0.2 eV below a gap of about 1.0 eV, with 2 holes between them for every 36 atoms.", "The crystal comes out as a metal with its U, which suits insulators: a U favours moments, and an order of charges or orbitals that would open a gap can be missed."]}, "run_times": {"this_property": ["Our DFT code, r²SCAN+U single point with Bader charges (36 atoms, 6×6×6 k-mesh, spin-polarised): 2.8 min on 16 vCPUs (AMD EPYC)."]}}